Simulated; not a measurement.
{"material": "amorphous Mg₀.₆Si₀.₄O₁.₀₂N₀.₂₅ on 4H-SiC", "family": "amorphous insulators on GaN and silicon carbide", "design": {"channel": "4H-SiC", "host": "Mg", "guest": "Si", "share": 0.4, "nitrogen": 0.2}, "what": "one periodic stack of amorphous Mg₀.₆Si₀.₄O₁.₀₂N₀.₂₅ and 4H-SiC(0001), with two interfaces", "formula": "Mg32C120H24N16O62Si141", "method": "Quenched from the melt with the learned potential PET-MAD, and partly relaxed in r²SCAN with the channel's inner planes held. The barriers use this stack's line-up, HSE06 edges for the channel, and dielectric-dependent PBE0 edges for the vibrating glass. The channel is two mirrored halves, whose backs are capped with hydrogen and face each other across a gap.", "check_against_measurements": {"summary": "Barriers for holes were compared with 18 photoemission values from three groups, mostly of simple oxides on GaN. A change of insulator within one group's values was 0.63 eV off, against 1.03 eV for predicting no change, but among the metal oxides alone it was hardly better than predicting no change. Barriers for electrons failed the same check (1.6 eV off, no better than no change), and oxynitrides, the interface's own dipole and the other properties are unchecked.", "properties": {"barrier for holes": {"bar": "missed, with an error in a change of 0.63 eV, where 0.5 was allowed and predicting no change gives 1.03", "least_change_taken_as_resolved": "0.65 eV"}}, "failed": {"barrier for electrons": "an error in a change of 1.63 eV, against a bar of 0.50 and 1.60 for predicting no change"}}, "known_limit": "Against 12 measured cases on GaN and SiC, ten of this method's conduction edges were within about 0.8 eV, as often high as low. MgO's was about 3 eV too low, and that of an oxide of Al and Ti 1.5 eV too high. So a change in the barrier for electrons between insulators was no better than predicting none.", "caveats": ["By our own rule, a cell is partly crystallised if its cations' strongest Bragg peak is over half a perfect crystal's. Glassy ones have 0.15 to 0.4 of it, and some lie between.", "The hybrid's gaps of these glasses can miss those of real films by about 2 eV either way. Silica's is 9.9 eV against a measured 8.9 (Afanas'ev and Stesmans, 2000), and MgO's barriers on GaN are 2.3 eV for holes and 0.1 for electrons, against a measured 1.2 and 2.8 (Supardan and colleagues, 2019)."], "why_null": "On GaN, this method put the conduction edge about 3 eV too low for MgO, and 1.5 eV too high for an oxide of Al and Ti, so it gives no barrier for electrons for insulators like those.", "quench_ps": 13.8, "partly_crystallised": false, "strongest_bragg_peak_of_the_cations": 0.154, "barriers_ev": {"electrons": null, "holes": 0.879}, "r2scan_gap_at_one_k_point_ev": 1.087, "largest_force_left_ev_angstrom": 0.106, "structure_from_learned_potential": {"lattice_angstrom": [[9.228, 5.328, 0.0], [-9.228, 5.328, 0.0], [0.0, 0.0, 45.378]], "sites_fractional": [["Si", 0.0007, 0.501, 0.6032], ["Si", 0.168, 0.8355, 0.6045], ["Si", 0.9969, 0.9955, 0.6059], ["Si", 0.1631, 0.3342, 0.6032], ["Si", 0.3368, 0.6716, 0.6042], ["Si", 0.3331, 0.1684, 0.5965], ["Si", 0.5008, 0.5014, 0.6049], ["Si", 0.6623, 0.8377, 0.6082], ["Si", 0.5056, 0.0113, 0.6032], ["Si", 0.6735, 0.3399, 0.6052], ["Si", 0.8361, 0.6683, 0.6037], ["Si", 0.8366, 0.171, 0.6047], ["C", 0.1686, 0.6698, 0.5904], ["C", 0.3332, 0.0013, 0.5897], ["C", 0.164, 0.1655, 0.5907], ["C", 0.3344, 0.501, 0.5903], ["C", 0.5016, 0.8396, 0.5906], ["C", 0.5035, 0.3351, 0.5911], ["C", 0.6673, 0.6707, 0.5924], ["C", 0.8325, 0.0002, 0.592], ["C", 0.6726, 0.1747, 0.59], ["C", 0.8338, 0.5022, 0.5892], ["C", 0.002, 0.8345, 0.5904], ["C", 1.0, 0.3347, 0.5891], ["Si", 0.1668, 0.6671, 0.5486], ["Si", 0.333, 0.9992, 0.5475], ["Si", 0.1653, 0.166, 0.5479], ["Si", 0.3336, 0.5008, 0.5486], ["Si", 0.501, 0.8344, 0.5489], ["Si", 0.5016, 0.3343, 0.548], ["Si", 0.6667, 0.6684, 0.5494], ["Si", 0.8323, 0.9991, 0.5495], ["Si", 0.6687, 0.1686, 0.5485], ["Si", 0.8333, 0.5, 0.5481], ["Si", 0.9998, 0.833, 0.5486], ["Si", 0.9996, 0.3336, 0.5481], ["C", 0.1667, 0.5, 0.5347], ["C", 0.3333, 0.8333, 0.5347], ["C", 0.1667, 1.0, 0.5347], ["C", 0.3333, 0.3333, 0.5347], ["C", 0.5, 0.6667, 0.5347], ["C", 0.5, 0.1667, 0.5347], ["C", 0.6667, 0.5, 0.5347], ["C", 0.8333, 0.8333, 0.5347], ["C", 0.6667, 1.0, 0.5347], ["C", 0.8333, 0.3333, 0.5347], ["C", 0.0, 0.6667, 0.5347], ["C", 0.0, 0.1667, 0.5347], ["Si", 0.1667, 0.5, 0.4929], ["Si", 0.3333, 0.8333, 0.4929], ["Si", 0.1667, 1.0, 0.4929], ["Si", 0.3333, 0.3333, 0.4929], ["Si", 0.5, 0.6667, 0.4929], ["Si", 0.5, 0.1667, 0.4929], ["Si", 0.6667, 0.5, 0.4929], ["Si", 0.8333, 0.8333, 0.4929], ["Si", 0.6667, 1.0, 0.4929], ["Si", 0.8333, 0.3333, 0.4929], ["Si", 0.0, 0.6667, 0.4929], ["Si", 0.0, 0.1667, 0.4929], ["C", 0.1667, 0.6667, 0.479], ["C", 0.3333, 0.0, 0.479], ["C", 0.1667, 0.1667, 0.479], ["C", 0.3333, 0.5, 0.479], ["C", 0.5, 0.8333, 0.479], ["C", 0.5, 0.3333, 0.479], ["C", 0.6667, 0.6667, 0.479], ["C", 0.8333, 0.0, 0.479], ["C", 0.6667, 0.1667, 0.479], ["C", 0.8333, 0.5, 0.479], ["C", 0.0, 0.8333, 0.479], ["C", 0.0, 0.3333, 0.479], ["Si", 0.1667, 0.6667, 0.4374], ["Si", 0.3333, 0.0, 0.4374], ["Si", 0.1667, 0.1667, 0.4374], ["Si", 0.3333, 0.5, 0.4374], ["Si", 0.5, 0.8333, 0.4374], ["Si", 0.5, 0.3333, 0.4374], ["Si", 0.6667, 0.6667, 0.4374], ["Si", 0.8333, 0.0, 0.4374], ["Si", 0.6667, 0.1667, 0.4374], ["Si", 0.8333, 0.5, 0.4374], ["Si", 0.0, 0.8333, 0.4374], ["Si", 0.0, 0.3333, 0.4374], ["C", 1.0, 0.5, 0.4237], ["C", 0.1667, 0.8333, 0.4237], ["C", 0.0, 0.0, 0.4237], ["C", 0.1667, 0.3333, 0.4237], ["C", 0.3333, 0.6667, 0.4237], ["C", 0.3333, 0.1667, 0.4237], ["C", 0.5, 0.5, 0.4237], ["C", 0.6667, 0.8333, 0.4237], ["C", 0.5, 1.0, 0.4237], ["C", 0.6667, 0.3333, 0.4237], ["C", 0.8333, 0.6667, 0.4237], ["C", 0.8333, 0.1667, 0.4237], ["Si", 1.0, 0.5, 0.382], ["Si", 0.1667, 0.8333, 0.382], ["Si", 0.0, 0.0, 0.382], ["Si", 0.1667, 0.3333, 0.382], ["Si", 0.3333, 0.6667, 0.382], ["Si", 0.3333, 0.1667, 0.382], ["Si", 0.5, 0.5, 0.382], ["Si", 0.6667, 0.8333, 0.382], ["Si", 0.5, 1.0, 0.382], ["Si", 0.6667, 0.3333, 0.382], ["Si", 0.8333, 0.6667, 0.382], ["Si", 0.8333, 0.1667, 0.382], ["C", 0.1667, 0.6667, 0.3681], ["C", 0.3333, 0.0, 0.3681], ["C", 0.1667, 0.1667, 0.3681], ["C", 0.3333, 0.5, 0.3681], ["C", 0.5, 0.8333, 0.3681], ["C", 0.5, 0.3333, 0.3681], ["C", 0.6667, 0.6667, 0.3681], ["C", 0.8333, 0.0, 0.3681], ["C", 0.6667, 0.1667, 0.3681], ["C", 0.8333, 0.5, 0.3681], ["C", 0.0, 0.8333, 0.3681], ["C", 0.0, 0.3333, 0.3681], ["H", 0.1667, 0.6667, 0.3445], ["H", 0.3333, 0.0, 0.3445], ["H", 0.1667, 0.1667, 0.3445], ["H", 0.3333, 0.5, 0.3445], ["H", 0.5, 0.8333, 0.3445], ["H", 0.5, 0.3333, 0.3445], ["H", 0.6667, 0.6667, 0.3445], ["H", 0.8333, 0.0, 0.3445], ["H", 0.6667, 0.1667, 0.3445], ["H", 0.8333, 0.5, 0.3445], ["H", 0.0, 0.8333, 0.3445], ["H", 0.0, 0.3333, 0.3445], ["Si", 0.9983, 0.5001, 0.0], ["Si", 0.1623, 0.8382, 0.9979], ["Si", 0.9953, 0.0027, 0.9991], ["Si", 0.1659, 0.3377, 0.0001], ["Si", 0.333, 0.6696, 0.0016], ["Si", 0.3306, 0.17, 0.9984], ["Si", 0.4967, 0.5019, 0.9985], ["Si", 0.6638, 0.8343, 0.0017], ["Si", 0.4967, 0.9974, 0.0013], ["Si", 0.6602, 0.3281, 0.0007], ["Si", 0.8304, 0.6664, 0.0008], ["Si", 0.8277, 0.1672, 0.0019], ["C", 0.1644, 0.6706, 0.0126], ["C", 0.3301, 0.0015, 0.0124], ["C", 0.1647, 0.1689, 0.0132], ["C", 0.3321, 0.5024, 0.014], ["C", 0.4973, 0.8334, 0.0156], ["C", 0.4979, 0.3354, 0.0131], ["C", 0.6639, 0.6666, 0.0136], ["C", 0.8299, 0.0013, 0.0141], ["C", 0.6617, 0.1652, 0.0152], ["C", 0.8294, 0.4973, 0.0132], ["C", 0.9973, 0.8352, 0.0132], ["C", 0.9973, 0.3333, 0.014], ["Si", 0.1663, 0.6679, 0.0552], ["Si", 0.3322, 0.0001, 0.055], ["Si", 0.1665, 0.1671, 0.0551], ["Si", 0.3334, 0.5002, 0.0556], ["Si", 0.4995, 0.8333, 0.0565], ["Si", 0.4995, 0.3337, 0.0552], ["Si", 0.6659, 0.6663, 0.0555], ["Si", 0.8331, 0.0004, 0.0558], ["Si", 0.6657, 0.1664, 0.0564], ["Si", 0.8324, 0.4992, 0.0554], ["Si", 0.0001, 0.834, 0.0552], ["Si", 0.9997, 0.3332, 0.0557], ["C", 0.1667, 0.5, 0.0692], ["C", 0.3333, 0.8333, 0.0692], ["C", 0.1667, 1.0, 0.0692], ["C", 0.3333, 0.3333, 0.0692], ["C", 0.5, 0.6667, 0.0692], ["C", 0.5, 0.1667, 0.0692], ["C", 0.6667, 0.5, 0.0692], ["C", 0.8333, 0.8333, 0.0692], ["C", 0.6667, 1.0, 0.0692], ["C", 0.8333, 0.3333, 0.0692], ["C", 0.0, 0.6667, 0.0692], ["C", 0.0, 0.1667, 0.0692], ["Si", 0.1667, 0.5, 0.111], ["Si", 0.3333, 0.8333, 0.111], ["Si", 0.1667, 1.0, 0.111], ["Si", 0.3333, 0.3333, 0.111], ["Si", 0.5, 0.6667, 0.111], ["Si", 0.5, 0.1667, 0.111], ["Si", 0.6667, 0.5, 0.111], ["Si", 0.8333, 0.8333, 0.111], ["Si", 0.6667, 1.0, 0.111], ["Si", 0.8333, 0.3333, 0.111], ["Si", 0.0, 0.6667, 0.111], ["Si", 0.0, 0.1667, 0.111], ["C", 0.1667, 0.6667, 0.1249], ["C", 0.3333, 0.0, 0.1249], ["C", 0.1667, 0.1667, 0.1249], ["C", 0.3333, 0.5, 0.1249], ["C", 0.5, 0.8333, 0.1249], ["C", 0.5, 0.3333, 0.1249], ["C", 0.6667, 0.6667, 0.1249], ["C", 0.8333, 0.0, 0.1249], ["C", 0.6667, 0.1667, 0.1249], ["C", 0.8333, 0.5, 0.1249], ["C", 0.0, 0.8333, 0.1249], ["C", 0.0, 0.3333, 0.1249], ["Si", 0.1667, 0.6667, 0.1665], ["Si", 0.3333, 0.0, 0.1665], ["Si", 0.1667, 0.1667, 0.1665], ["Si", 0.3333, 0.5, 0.1665], ["Si", 0.5, 0.8333, 0.1665], ["Si", 0.5, 0.3333, 0.1665], ["Si", 0.6667, 0.6667, 0.1665], ["Si", 0.8333, 0.0, 0.1665], ["Si", 0.6667, 0.1667, 0.1665], ["Si", 0.8333, 0.5, 0.1665], ["Si", 0.0, 0.8333, 0.1665], ["Si", 0.0, 0.3333, 0.1665], ["C", 1.0, 0.5, 0.1802], ["C", 0.1667, 0.8333, 0.1802], ["C", 0.0, 0.0, 0.1802], ["C", 0.1667, 0.3333, 0.1802], ["C", 0.3333, 0.6667, 0.1802], ["C", 0.3333, 0.1667, 0.1802], ["C", 0.5, 0.5, 0.1802], ["C", 0.6667, 0.8333, 0.1802], ["C", 0.5, 1.0, 0.1802], ["C", 0.6667, 0.3333, 0.1802], ["C", 0.8333, 0.6667, 0.1802], ["C", 0.8333, 0.1667, 0.1802], ["Si", 1.0, 0.5, 0.2219], ["Si", 0.1667, 0.8333, 0.2219], ["Si", 0.0, 0.0, 0.2219], ["Si", 0.1667, 0.3333, 0.2219], ["Si", 0.3333, 0.6667, 0.2219], ["Si", 0.3333, 0.1667, 0.2219], ["Si", 0.5, 0.5, 0.2219], ["Si", 0.6667, 0.8333, 0.2219], ["Si", 0.5, 1.0, 0.2219], ["Si", 0.6667, 0.3333, 0.2219], ["Si", 0.8333, 0.6667, 0.2219], ["Si", 0.8333, 0.1667, 0.2219], ["C", 0.1667, 0.6667, 0.2358], ["C", 0.3333, 0.0, 0.2358], ["C", 0.1667, 0.1667, 0.2358], ["C", 0.3333, 0.5, 0.2358], ["C", 0.5, 0.8333, 0.2358], ["C", 0.5, 0.3333, 0.2358], ["C", 0.6667, 0.6667, 0.2358], ["C", 0.8333, 0.0, 0.2358], ["C", 0.6667, 0.1667, 0.2358], ["C", 0.8333, 0.5, 0.2358], ["C", 0.0, 0.8333, 0.2358], ["C", 0.0, 0.3333, 0.2358], ["H", 0.1667, 0.6667, 0.2594], ["H", 0.3333, 0.0, 0.2594], ["H", 0.1667, 0.1667, 0.2594], ["H", 0.3333, 0.5, 0.2594], ["H", 0.5, 0.8333, 0.2594], ["H", 0.5, 0.3333, 0.2594], ["H", 0.6667, 0.6667, 0.2594], ["H", 0.8333, 0.0, 0.2594], ["H", 0.6667, 0.1667, 0.2594], ["H", 0.8333, 0.5, 0.2594], ["H", 0.0, 0.8333, 0.2594], ["H", 0.0, 0.3333, 0.2594], ["N", 0.9904, 0.4984, 0.6408], ["Si", 0.8583, 0.927, 0.8443], ["Si", 0.0692, 0.4722, 0.8817], ["Mg", 0.5216, 0.6255, 0.8412], ["Si", 0.1451, 0.8893, 0.9261], ["O", 0.6295, 0.5421, 0.7056], ["O", 0.8043, 0.5704, 0.7945], ["O", 0.5343, 0.4498, 0.7626], ["Mg", 0.1793, 0.5394, 0.7742], ["O", 0.3744, 0.9623, 0.7623], ["O", 0.301, 0.5586, 0.839], ["O", 0.6041, 0.9987, 0.8018], ["Mg", 0.0767, 0.6093, 0.9305], ["O", 0.9948, 0.1837, 0.9178], ["Si", 0.7691, 0.0375, 0.732], ["O", 0.9901, 0.0113, 0.964], ["O", 0.994, 0.9789, 0.6413], ["Si", 0.8534, 0.5143, 0.655], ["Si", 0.0535, 0.5881, 0.7137], ["O", 0.2636, 0.8724, 0.9085], ["O", 0.8762, 0.0143, 0.8753], ["O", 0.8386, 0.9556, 0.7495], ["O", 0.1164, 0.0142, 0.9145], ["O", 0.5458, 0.4772, 0.8187], ["O", 0.7813, 0.5369, 0.8629], ["Mg", 0.5946, 0.0836, 0.7634], ["N", 0.1971, 0.7053, 0.8005], ["Mg", 0.973, 0.9068, 0.7325], ["O", 0.0028, 0.4942, 0.9645], ["O", 0.4362, 0.6444, 0.6926], ["O", 0.5919, 0.9379, 0.7369], ["Mg", 0.6642, 0.0528, 0.6641], ["O", 0.6387, 0.2895, 0.9636], ["N", 0.5157, 0.9908, 0.9632], ["N", 0.3412, 0.669, 0.6417], ["Si", 0.274, 0.0388, 0.7609], ["O", 0.8034, 0.068, 0.6966], ["O", 0.1017, 0.0446, 0.6991], ["Mg", 0.0111, 0.7016, 0.7725], ["Mg", 0.3577, 0.9838, 0.6664], ["N", 0.5078, 0.2933, 0.886], ["Mg", 0.3332, 0.5152, 0.9367], ["N", 0.3037, 0.3622, 0.6966], ["O", 0.4914, 0.1234, 0.8307], ["Mg", 0.4974, 0.3408, 0.9397], ["O", 0.3588, 0.8172, 0.8497], ["Si", 0.263, 0.1858, 0.7004], ["N", 0.1256, 0.4869, 0.6955], ["Si", 0.6531, 0.1505, 0.9493], ["O", 0.7013, 0.5054, 0.9189], ["Mg", 0.3865, 0.9105, 0.8084], ["Si", 0.5083, 0.8329, 0.9501], ["O", 0.4867, 0.497, 0.9626], ["Mg", 0.9731, 0.7197, 0.869], ["O", 0.9419, 0.4157, 0.9067], ["Mg", 0.3202, 0.4721, 0.6566], ["O", 0.1823, 0.8479, 0.641], ["O", 0.818, 0.1826, 0.7527], ["Si", 0.6582, 0.1452, 0.824], ["Mg", 0.8472, 0.1835, 0.8861], ["O", 0.1543, 0.8428, 0.961], ["O", 0.8642, 0.691, 0.741], ["Mg", 0.0843, 0.158, 0.8803], ["O", 0.7713, 0.7764, 0.9164], ["Mg", 0.5423, 0.615, 0.7381], ["Si", 0.2767, 0.4962, 0.71], ["Mg", 0.5346, 0.1216, 0.8786], ["O", 0.6487, 0.8348, 0.9657], ["Mg", 0.8577, 0.4798, 0.8283], ["O", 0.6923, 0.3735, 0.6426], ["O", 0.8654, 0.7971, 0.6923], ["Mg", 0.8208, 0.3735, 0.7624], ["Mg", 0.8423, 0.94, 0.6702], ["O", 0.3282, 0.5604, 0.7433], ["Mg", 0.1597, 0.1804, 0.942], ["O", 0.693, 0.8035, 0.8357], ["O", 0.3703, 0.1712, 0.6754], ["N", 0.055, 0.3298, 0.8629], ["O", 0.6643, 0.1478, 0.9147], ["Si", 0.8045, 0.6376, 0.7083], ["Mg", 0.1701, 0.6627, 0.6625], ["N", 0.7895, 0.2913, 0.8068], ["O", 0.6956, 0.1283, 0.8577], ["Si", 0.1857, 0.3761, 0.837], ["O", 0.134, 0.3583, 0.8025], ["O", 0.5237, 0.529, 0.8788], ["Mg", 0.7231, 0.8919, 0.7923], ["O", 0.1079, 0.9249, 0.7648], ["O", 0.3696, 0.1812, 0.7849], ["N", 0.646, 0.8481, 0.6468], ["O", 0.6138, 0.2664, 0.7507], ["O", 0.2113, 0.5652, 0.906], ["O", 0.8494, 0.6559, 0.64], ["Si", 0.6467, 0.5586, 0.7902], ["Mg", 0.9273, 0.2103, 0.7955], ["Si", 0.3857, 0.353, 0.8815], ["O", 0.8089, 0.1779, 0.9651], ["O", 0.6328, 0.6944, 0.7784], ["N", 0.3323, 0.1703, 0.7336], ["O", 0.1493, 0.3252, 0.6385], ["Mg", 0.0536, 0.869, 0.6719], ["O", 0.8371, 0.1768, 0.6407], ["Mg", 0.8924, 0.9748, 0.9221], ["O", 0.1679, 0.3526, 0.9639], ["Si", 0.814, 0.6711, 0.9304], ["Si", 0.6455, 0.4703, 0.8842], ["N", 0.0705, 0.5986, 0.8577], ["Si", 0.4815, 0.7663, 0.6651], ["Mg", 0.9842, 0.3229, 0.9423], ["O", 0.4739, 0.8988, 0.6831], ["O", 0.4987, 0.7967, 0.9166], ["O", 0.512, 0.0481, 0.6377], ["N", 0.2765, 0.2889, 0.8514], ["Mg", 0.3468, 0.7682, 0.891], ["O", 0.8952, 0.0366, 0.8156], ["O", 0.9858, 0.7242, 0.9168], ["Mg", 0.4235, 0.2631, 0.8249], ["O", 0.9711, 0.8687, 0.8479], ["O", 0.3305, 0.1808, 0.9625], ["Mg", 0.3798, 0.845, 0.7242], ["O", 0.8304, 0.6596, 0.9651], ["Si", 0.4743, 0.2818, 0.7557], ["Mg", 0.5184, 0.3904, 0.6755], ["N", 0.8806, 0.5422, 0.692], ["Si", 0.2211, 0.6711, 0.835], ["N", 0.1719, 0.7676, 0.7021], ["O", 0.3115, 0.3416, 0.9135], ["N", 0.0169, 0.5367, 0.7492], ["O", 0.4918, 0.4829, 0.6404], ["Mg", 0.0015, 0.3295, 0.6641], ["O", 0.3568, 0.6885, 0.9647]]}, "structure_after_r2scan": {"lattice_angstrom": [[9.228, 5.328, 0.0], [-9.228, 5.328, 0.0], [0.0, 0.0, 45.378]], "sites_fractional": [["Si", 0.0012, 0.4982, 0.603], ["Si", 0.1685, 0.8331, 0.6043], ["Si", 0.9971, 0.9929, 0.6058], ["Si", 0.1635, 0.3317, 0.603], ["Si", 0.3376, 0.6693, 0.6041], ["Si", 0.3336, 0.1664, 0.5971], ["Si", 0.5005, 0.4985, 0.6047], ["Si", 0.6631, 0.8347, 0.608], ["Si", 0.5059, 0.0083, 0.6034], ["Si", 0.6734, 0.3371, 0.6049], ["Si", 0.8367, 0.6652, 0.6038], ["Si", 0.8365, 0.1683, 0.6046], ["C", 0.1691, 0.6675, 0.5902], ["C", 0.334, 0.9999, 0.5897], ["C", 0.1647, 0.1633, 0.5906], ["C", 0.3346, 0.499, 0.59], ["C", 0.5023, 0.8376, 0.5904], ["C", 0.5035, 0.3328, 0.5908], ["C", 0.668, 0.668, 0.5922], ["C", 0.833, 0.9983, 0.5918], ["C", 0.6722, 0.1719, 0.59], ["C", 0.8341, 0.4998, 0.589], ["C", 0.002, 0.832, 0.5902], ["C", 0.0001, 0.3321, 0.5889], ["Si", 0.1668, 0.6666, 0.5487], ["Si", 0.333, 0.9992, 0.5476], ["Si", 0.1654, 0.1656, 0.548], ["Si", 0.3336, 0.5004, 0.5487], ["Si", 0.5012, 0.8342, 0.549], ["Si", 0.5014, 0.3336, 0.548], ["Si", 0.6668, 0.6679, 0.5496], ["Si", 0.8324, 0.9988, 0.5496], ["Si", 0.6687, 0.1682, 0.5486], ["Si", 0.8334, 0.4995, 0.5482], ["Si", 0.9998, 0.8325, 0.5487], ["Si", 0.9996, 0.3332, 0.5482], ["C", 0.1667, 0.5, 0.5347], ["C", 0.3333, 0.8333, 0.5347], ["C", 0.1667, 1.0, 0.5347], ["C", 0.3333, 0.3333, 0.5347], ["C", 0.5, 0.6667, 0.5347], ["C", 0.5, 0.1667, 0.5347], ["C", 0.6667, 0.5, 0.5347], ["C", 0.8333, 0.8333, 0.5347], ["C", 0.6667, 1.0, 0.5347], ["C", 0.8333, 0.3333, 0.5347], ["C", 0.0, 0.6667, 0.5347], ["C", 0.0, 0.1667, 0.5347], ["Si", 0.1667, 0.5, 0.4929], ["Si", 0.3333, 0.8333, 0.4929], ["Si", 0.1667, 1.0, 0.4929], ["Si", 0.3333, 0.3333, 0.4929], ["Si", 0.5, 0.6667, 0.4929], ["Si", 0.5, 0.1667, 0.4929], ["Si", 0.6667, 0.5, 0.4929], ["Si", 0.8333, 0.8333, 0.4929], ["Si", 0.6667, 1.0, 0.4929], ["Si", 0.8333, 0.3333, 0.4929], ["Si", 0.0, 0.6667, 0.4929], ["Si", 0.0, 0.1667, 0.4929], ["C", 0.1667, 0.6667, 0.479], ["C", 0.3333, 0.0, 0.479], ["C", 0.1667, 0.1667, 0.479], ["C", 0.3333, 0.5, 0.479], ["C", 0.5, 0.8333, 0.479], ["C", 0.5, 0.3333, 0.479], ["C", 0.6667, 0.6667, 0.479], ["C", 0.8333, 0.0, 0.479], ["C", 0.6667, 0.1667, 0.479], ["C", 0.8333, 0.5, 0.479], ["C", 0.0, 0.8333, 0.479], ["C", 0.0, 0.3333, 0.479], ["Si", 0.1667, 0.6667, 0.4374], ["Si", 0.3333, 0.0, 0.4374], ["Si", 0.1667, 0.1667, 0.4374], ["Si", 0.3333, 0.5, 0.4374], ["Si", 0.5, 0.8333, 0.4374], ["Si", 0.5, 0.3333, 0.4374], ["Si", 0.6667, 0.6667, 0.4374], ["Si", 0.8333, 0.0, 0.4374], ["Si", 0.6667, 0.1667, 0.4374], ["Si", 0.8333, 0.5, 0.4374], ["Si", 0.0, 0.8333, 0.4374], ["Si", 0.0, 0.3333, 0.4374], ["C", 1.0, 0.5, 0.4237], ["C", 0.1667, 0.8333, 0.4237], ["C", 0.0, 0.0, 0.4237], ["C", 0.1667, 0.3333, 0.4237], ["C", 0.3333, 0.6667, 0.4237], ["C", 0.3333, 0.1667, 0.4237], ["C", 0.5, 0.5, 0.4237], ["C", 0.6667, 0.8333, 0.4237], ["C", 0.5, 1.0, 0.4237], ["C", 0.6667, 0.3333, 0.4237], ["C", 0.8333, 0.6667, 0.4237], ["C", 0.8333, 0.1667, 0.4237], ["Si", 1.0, 0.5, 0.382], ["Si", 0.1667, 0.8333, 0.382], ["Si", 0.0, 0.0, 0.382], ["Si", 0.1667, 0.3333, 0.382], ["Si", 0.3333, 0.6667, 0.382], ["Si", 0.3333, 0.1667, 0.382], ["Si", 0.5, 0.5, 0.382], ["Si", 0.6667, 0.8333, 0.382], ["Si", 0.5, 1.0, 0.382], ["Si", 0.6667, 0.3333, 0.382], ["Si", 0.8333, 0.6667, 0.382], ["Si", 0.8333, 0.1667, 0.382], ["C", 0.1667, 0.6667, 0.3681], ["C", 0.3333, 0.0, 0.3681], ["C", 0.1667, 0.1667, 0.3681], ["C", 0.3333, 0.5, 0.3681], ["C", 0.5, 0.8333, 0.3681], ["C", 0.5, 0.3333, 0.3681], ["C", 0.6667, 0.6667, 0.3681], ["C", 0.8333, 0.0, 0.3681], ["C", 0.6667, 0.1667, 0.3681], ["C", 0.8333, 0.5, 0.3681], ["C", 0.0, 0.8333, 0.3681], ["C", 0.0, 0.3333, 0.3681], ["H", 0.1667, 0.6667, 0.3445], ["H", 0.3333, 0.0, 0.3445], ["H", 0.1667, 0.1667, 0.3445], ["H", 0.3333, 0.5, 0.3445], ["H", 0.5, 0.8333, 0.3445], ["H", 0.5, 0.3333, 0.3445], ["H", 0.6667, 0.6667, 0.3445], ["H", 0.8333, 0.0, 0.3445], ["H", 0.6667, 0.1667, 0.3445], ["H", 0.8333, 0.5, 0.3445], ["H", 0.0, 0.8333, 0.3445], ["H", 0.0, 0.3333, 0.3445], ["Si", 0.0005, 0.5001, 0.999], ["Si", 0.162, 0.8367, 0.9986], ["Si", 0.9951, 0.0001, 0.999], ["Si", 0.166, 0.3352, 0.9998], ["Si", 0.3342, 0.6687, 0.001], ["Si", 0.331, 0.1681, 0.9986], ["Si", 0.4974, 0.4997, 0.9984], ["Si", 0.6647, 0.8331, 0.0014], ["Si", 0.4973, 0.9966, 0.0011], ["Si", 0.6613, 0.3268, 0.0006], ["Si", 0.8303, 0.6648, 0.0007], ["Si", 0.8287, 0.1664, 0.002], ["C", 0.1659, 0.6698, 0.0125], ["C", 0.3306, 0.0002, 0.0127], ["C", 0.1646, 0.1669, 0.0133], ["C", 0.3323, 0.5011, 0.0136], ["C", 0.4979, 0.8323, 0.0153], ["C", 0.4988, 0.3338, 0.0132], ["C", 0.6641, 0.6655, 0.0136], ["C", 0.8304, 0.0003, 0.0141], ["C", 0.6626, 0.1644, 0.0153], ["C", 0.8308, 0.4964, 0.0128], ["C", 0.9966, 0.8331, 0.0135], ["C", 0.9983, 0.3329, 0.0138], ["Si", 0.1665, 0.6675, 0.0549], ["Si", 0.3325, 1.0, 0.0549], ["Si", 0.1663, 0.1666, 0.0549], ["Si", 0.3334, 0.5001, 0.0553], ["Si", 0.4994, 0.833, 0.0562], ["Si", 0.4997, 0.3336, 0.055], ["Si", 0.6658, 0.666, 0.0553], ["Si", 0.8332, 0.0001, 0.0556], ["Si", 0.6657, 0.1662, 0.0562], ["Si", 0.8327, 0.4988, 0.0551], ["Si", 0.9998, 0.8337, 0.0551], ["Si", 0.9999, 0.3332, 0.0554], ["C", 0.1667, 0.5, 0.0692], ["C", 0.3333, 0.8333, 0.0692], ["C", 0.1667, 1.0, 0.0692], ["C", 0.3333, 0.3333, 0.0692], ["C", 0.5, 0.6667, 0.0692], ["C", 0.5, 0.1667, 0.0692], ["C", 0.6667, 0.5, 0.0692], ["C", 0.8333, 0.8333, 0.0692], ["C", 0.6667, 1.0, 0.0692], ["C", 0.8333, 0.3333, 0.0692], ["C", 0.0, 0.6667, 0.0692], ["C", 0.0, 0.1667, 0.0692], ["Si", 0.1667, 0.5, 0.111], ["Si", 0.3333, 0.8333, 0.111], ["Si", 0.1667, 1.0, 0.111], ["Si", 0.3333, 0.3333, 0.111], ["Si", 0.5, 0.6667, 0.111], ["Si", 0.5, 0.1667, 0.111], ["Si", 0.6667, 0.5, 0.111], ["Si", 0.8333, 0.8333, 0.111], ["Si", 0.6667, 1.0, 0.111], ["Si", 0.8333, 0.3333, 0.111], ["Si", 0.0, 0.6667, 0.111], ["Si", 0.0, 0.1667, 0.111], ["C", 0.1667, 0.6667, 0.1249], ["C", 0.3333, 0.0, 0.1249], ["C", 0.1667, 0.1667, 0.1249], ["C", 0.3333, 0.5, 0.1249], ["C", 0.5, 0.8333, 0.1249], ["C", 0.5, 0.3333, 0.1249], ["C", 0.6667, 0.6667, 0.1249], ["C", 0.8333, 0.0, 0.1249], ["C", 0.6667, 0.1667, 0.1249], ["C", 0.8333, 0.5, 0.1249], ["C", 0.0, 0.8333, 0.1249], ["C", 0.0, 0.3333, 0.1249], ["Si", 0.1667, 0.6667, 0.1665], ["Si", 0.3333, 0.0, 0.1665], ["Si", 0.1667, 0.1667, 0.1665], ["Si", 0.3333, 0.5, 0.1665], ["Si", 0.5, 0.8333, 0.1665], ["Si", 0.5, 0.3333, 0.1665], ["Si", 0.6667, 0.6667, 0.1665], ["Si", 0.8333, 0.0, 0.1665], ["Si", 0.6667, 0.1667, 0.1665], ["Si", 0.8333, 0.5, 0.1665], ["Si", 0.0, 0.8333, 0.1665], ["Si", 0.0, 0.3333, 0.1665], ["C", 1.0, 0.5, 0.1802], ["C", 0.1667, 0.8333, 0.1802], ["C", 0.0, 0.0, 0.1802], ["C", 0.1667, 0.3333, 0.1802], ["C", 0.3333, 0.6667, 0.1802], ["C", 0.3333, 0.1667, 0.1802], ["C", 0.5, 0.5, 0.1802], ["C", 0.6667, 0.8333, 0.1802], ["C", 0.5, 1.0, 0.1802], ["C", 0.6667, 0.3333, 0.1802], ["C", 0.8333, 0.6667, 0.1802], ["C", 0.8333, 0.1667, 0.1802], ["Si", 1.0, 0.5, 0.2219], ["Si", 0.1667, 0.8333, 0.2219], ["Si", 0.0, 0.0, 0.2219], ["Si", 0.1667, 0.3333, 0.2219], ["Si", 0.3333, 0.6667, 0.2219], ["Si", 0.3333, 0.1667, 0.2219], ["Si", 0.5, 0.5, 0.2219], ["Si", 0.6667, 0.8333, 0.2219], ["Si", 0.5, 1.0, 0.2219], ["Si", 0.6667, 0.3333, 0.2219], ["Si", 0.8333, 0.6667, 0.2219], ["Si", 0.8333, 0.1667, 0.2219], ["C", 0.1667, 0.6667, 0.2358], ["C", 0.3333, 0.0, 0.2358], ["C", 0.1667, 0.1667, 0.2358], ["C", 0.3333, 0.5, 0.2358], ["C", 0.5, 0.8333, 0.2358], ["C", 0.5, 0.3333, 0.2358], ["C", 0.6667, 0.6667, 0.2358], ["C", 0.8333, 0.0, 0.2358], ["C", 0.6667, 0.1667, 0.2358], ["C", 0.8333, 0.5, 0.2358], ["C", 0.0, 0.8333, 0.2358], ["C", 0.0, 0.3333, 0.2358], ["H", 0.1667, 0.6667, 0.2594], ["H", 0.3333, 0.0, 0.2594], ["H", 0.1667, 0.1667, 0.2594], ["H", 0.3333, 0.5, 0.2594], ["H", 0.5, 0.8333, 0.2594], ["H", 0.5, 0.3333, 0.2594], ["H", 0.6667, 0.6667, 0.2594], ["H", 0.8333, 0.0, 0.2594], ["H", 0.6667, 0.1667, 0.2594], ["H", 0.8333, 0.5, 0.2594], ["H", 0.0, 0.8333, 0.2594], ["H", 0.0, 0.3333, 0.2594], ["N", 0.9918, 0.4929, 0.6404], ["Si", 0.8684, 0.9154, 0.8439], ["Si", 0.0794, 0.4623, 0.881], ["Mg", 0.5297, 0.6147, 0.8405], ["Si", 0.1393, 0.8738, 0.927], ["O", 0.6345, 0.535, 0.7051], ["O", 0.8127, 0.5611, 0.7944], ["O", 0.5464, 0.4391, 0.7616], ["Mg", 0.1862, 0.5291, 0.774], ["O", 0.3822, 0.9501, 0.7608], ["O", 0.3087, 0.5485, 0.8387], ["O", 0.6112, 0.9876, 0.8017], ["Mg", 0.0917, 0.6088, 0.9285], ["O", 0.9962, 0.1738, 0.9178], ["Si", 0.7761, 0.0239, 0.7318], ["O", 0.9892, 0.0054, 0.9638], ["O", 0.9938, 0.9738, 0.6411], ["Si", 0.8554, 0.5084, 0.6548], ["Si", 0.0599, 0.5801, 0.7133], ["O", 0.2433, 0.828, 0.9111], ["O", 0.8863, 0.0035, 0.8748], ["O", 0.8473, 0.9432, 0.7489], ["O", 0.126, 0.0058, 0.9143], ["O", 0.5521, 0.4653, 0.818], ["O", 0.7866, 0.522, 0.8632], ["Mg", 0.6027, 0.0706, 0.7629], ["N", 0.2064, 0.696, 0.7999], ["Mg", 0.9826, 0.8964, 0.7321], ["O", 0.0111, 0.4958, 0.9636], ["O", 0.4386, 0.6349, 0.6915], ["O", 0.5993, 0.9214, 0.7369], ["Mg", 0.6672, 0.0465, 0.6643], ["O", 0.6397, 0.2867, 0.9635], ["N", 0.5182, 0.9909, 0.963], ["N", 0.3435, 0.6656, 0.6414], ["Si", 0.2834, 0.0282, 0.7597], ["O", 0.808, 0.0577, 0.6964], ["O", 0.1095, 0.0364, 0.6987], ["Mg", 0.0183, 0.6911, 0.7722], ["Mg", 0.3592, 0.9739, 0.6673], ["N", 0.5126, 0.282, 0.8866], ["Mg", 0.3332, 0.502, 0.937], ["N", 0.309, 0.3542, 0.6963], ["O", 0.5019, 0.1155, 0.8308], ["Mg", 0.496, 0.3329, 0.9396], ["O", 0.3642, 0.8078, 0.8494], ["Si", 0.2699, 0.1787, 0.6999], ["N", 0.1315, 0.4792, 0.6947], ["Si", 0.6568, 0.1494, 0.9492], ["O", 0.7026, 0.4955, 0.9192], ["Mg", 0.3936, 0.9014, 0.8084], ["Si", 0.5114, 0.8343, 0.9496], ["O", 0.4879, 0.4919, 0.9625], ["Mg", 0.9789, 0.7057, 0.869], ["O", 0.9535, 0.4116, 0.906], ["Mg", 0.3201, 0.4679, 0.6567], ["O", 0.1842, 0.8429, 0.6407], ["O", 0.8242, 0.1682, 0.7524], ["Si", 0.6675, 0.1353, 0.8235], ["Mg", 0.8588, 0.1758, 0.885], ["O", 0.1524, 0.8439, 0.9622], ["O", 0.8704, 0.6806, 0.7407], ["Mg", 0.0935, 0.1482, 0.8806], ["O", 0.7671, 0.7658, 0.9161], ["Mg", 0.5496, 0.6068, 0.7382], ["Si", 0.2814, 0.4875, 0.7098], ["Mg", 0.5521, 0.1206, 0.878], ["O", 0.6503, 0.8339, 0.9654], ["Mg", 0.8658, 0.4688, 0.8279], ["O", 0.6922, 0.3702, 0.6423], ["O", 0.8707, 0.7876, 0.692], ["Mg", 0.8294, 0.3605, 0.7619], ["Mg", 0.8418, 0.9275, 0.6702], ["O", 0.3357, 0.5551, 0.7427], ["Mg", 0.1593, 0.1699, 0.9421], ["O", 0.7033, 0.7917, 0.8354], ["O", 0.3742, 0.1656, 0.6738], ["N", 0.0629, 0.3186, 0.8625], ["O", 0.675, 0.1489, 0.9147], ["Si", 0.8094, 0.6279, 0.7081], ["Mg", 0.1714, 0.6555, 0.662], ["N", 0.7988, 0.2804, 0.8061], ["O", 0.7067, 0.1179, 0.8571], ["Si", 0.1937, 0.3655, 0.8366], ["O", 0.1426, 0.3484, 0.8021], ["O", 0.5296, 0.5171, 0.8782], ["Mg", 0.7322, 0.8805, 0.7921], ["O", 0.1174, 0.9156, 0.7642], ["O", 0.3815, 0.1696, 0.7838], ["N", 0.6483, 0.8429, 0.6463], ["O", 0.623, 0.2533, 0.7491], ["O", 0.2236, 0.5523, 0.905], ["O", 0.8523, 0.6508, 0.6399], ["Si", 0.6549, 0.5472, 0.7897], ["Mg", 0.9366, 0.1986, 0.7954], ["Si", 0.3913, 0.3414, 0.8811], ["O", 0.8117, 0.1773, 0.9652], ["O", 0.6389, 0.6827, 0.7783], ["N", 0.3412, 0.1612, 0.7326], ["O", 0.1509, 0.322, 0.6383], ["Mg", 0.058, 0.8648, 0.6714], ["O", 0.8368, 0.1736, 0.6405], ["Mg", 0.8859, 0.9646, 0.9219], ["O", 0.1682, 0.3456, 0.9635], ["Si", 0.8109, 0.6619, 0.9304], ["Si", 0.6506, 0.4579, 0.8844], ["N", 0.0788, 0.5877, 0.8571], ["Si", 0.4844, 0.76, 0.6648], ["Mg", 0.986, 0.3175, 0.9416], ["O", 0.4794, 0.8919, 0.6834], ["O", 0.5114, 0.8121, 0.9156], ["O", 0.5124, 0.0403, 0.638], ["N", 0.2836, 0.2776, 0.8509], ["Mg", 0.3525, 0.7569, 0.8904], ["O", 0.9052, 0.0246, 0.8152], ["O", 0.9801, 0.7135, 0.9175], ["Mg", 0.4287, 0.2509, 0.824], ["O", 0.9808, 0.8562, 0.8474], ["O", 0.3311, 0.1773, 0.9629], ["Mg", 0.3848, 0.8302, 0.7244], ["O", 0.8269, 0.656, 0.9652], ["Si", 0.4849, 0.2708, 0.7546], ["Mg", 0.5215, 0.3856, 0.6745], ["N", 0.8843, 0.5324, 0.6917], ["Si", 0.2287, 0.6606, 0.8344], ["N", 0.1771, 0.7594, 0.7015], ["O", 0.3155, 0.3303, 0.913], ["N", 0.0242, 0.5261, 0.7486], ["O", 0.4899, 0.4776, 0.64], ["Mg", 0.0026, 0.3231, 0.6639], ["O", 0.3607, 0.6871, 0.9638]]}, "definitions": "The barrier for holes is the channel's valence edge less the insulator's, and that for electrons is the insulator's conduction edge less the channel's. By our own rule, the glass's valence edge passes over one filled level for every 20 anions, which in oxides usually puts it 0.2 to 0.7 eV under the highest, and with nitrogen can put it further. Its conduction edge passes over up to as many empty levels that are spread over fewer than ten atoms.", "run_times": ["r²SCAN and HSE06 on the channel's crystal (8 atoms): 8 s on 16 vCPUs (Intel Xeon).", "melt, quench and vibrations of the glass with PET-MAD, 6 runs (125 atoms): 2,626 to 3,524 s each on 4 vCPUs (AMD EPYC).", "r²SCAN relaxation of the glass in the DFT code, 6 runs (125 atoms): 134 to 455 s each on 16 vCPUs (AMD EPYC, Intel Xeon).", "levels of the glass in the DFT code, once with HSE06 and twice with dielectric-dependent PBE0, 6 runs (125 atoms): 234 to 472 s each on 16 vCPUs (AMD EPYC, Intel Xeon).", "melt and quench of the insulator on the channel with PET-MAD, 10 runs (299 atoms): 787 to 2,146 s each on 16 vCPUs (AMD EPYC, Intel Xeon).", "r²SCAN relaxation of the stack in the DFT code, 10 runs (395 atoms): 208 to 486 s each on 16 vCPUs (Intel Xeon)."]}